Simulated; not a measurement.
{"material": "amorphous SiO₂/largely crystalline HfO₂ with an oxide layer of 75% Dy and 25% Rb", "family": "dipole layers between amorphous silica and largely crystalline hafnia", "design": {"dopant": "Rb", "codopant": "Dy", "share": 75}, "added_cations_1e14_per_cm2": {"Dy": 5.44, "Rb": 1.81}, "method": "Learned potentials made this structure. NEP89 quenched the two films, and PET-MAD relaxed them, and then, with every mass set to 25 u, melted the middle of the stack at 5000 K, held it at 3200 K for 4.5 ps, cooled it to 1400 K in 9 ps and then to 100 K, and relaxed it. r²SCAN in our DFT code at 500 eV (PAW, Γ point, dipole correction) then relaxed it for up to 12 steps, towards 0.12 eV/Å. Atoms tagged 0 stayed where the potentials put them, and those tagged 2 moved as one body. The undoped stacks' and crystalline oxides' values were calculated beforehand in our DFT code, with the same PAW files. A threshold shift is the vacuum step of a blank, which is the same stack with a layer of HfO₂, less this stack's. The learned potential is poor for open 4f shells, so it melted Y in place of Dy, and only the DFT relaxation tells the two apart. There Dy is trivalent, with its 4f electrons held in the core, so their levels are left out of the gap.", "check_against_measurements": "This method missed its check: for six elements, differences between mean shifts were 0.32 V off, where 0.25 was allowed and predicting no change gives 0.44. That supports a large change's direction, and not its size. The other quantities are unchecked. Measured with Dy alone, in other stacks: about −0.25 V from a 1 nm cap, of which an unknown share reached the interface (Van Elshocht et al., Journal of Vacuum Science and Technology B 27, 209, 2009). No measured shift was compared for Rb.", "limits": "There is no silicon channel, gate metal or fixed charge, and the layer was put at the interface by hand. The potentials have no explicit long-range electrostatics. PET-MAD's energies favour large dipoles more than r²SCAN's do, so it probably exaggerates differences between layers. The slab's free faces can set its gap. The melt's height is fixed by an assumed volume for each oxide, which the added thickness mostly repeats.", "note": "This is one small glass. Its step scatters from glass to glass by 0.6 to 1.2 V, depending on the layer, so only the mean of many is a prediction. A state's shares are as our DFT code divides it among the atoms, and another division would give other shares.", "caution": "Some of these results are doubtful; see the notes after them.", "zero_of_the_shifts": "The blank only adds HfO₂ to HfO₂, which should shift nothing, yet its vacuum step lies 0.26 ± 0.05 V from that of the stack with no layer, for an unknown cause. So the zero of these shifts is unsure by about that much, and those from the blank were mostly more negative than the measured ones.", "threshold_shift_of_all_cells_V": {"mean": -0.789, "standard_error": 0.092, "cells": 127, "mean_from_the_stack_with_no_layer": -0.521}, "r2SCAN": {"vacuum_step_hafnia_less_silica_eV": -2.374, "slab_gap_eV": 3.742, "highest_filled_state_shares": {"Si": 0.03, "O": 0.95, "Hf": 0.0, "Rb": 0.0, "Dy": 0.01}, "lowest_empty_state_shares": {"Si": 0.0, "O": 0.39, "Hf": 0.6, "Rb": 0.0, "Dy": 0.0}, "threshold_shift_V": 0.895, "largest_force_left_eV_per_angstrom": 0.403, "dopants": {"Dy": {"effective_coordination_number": 5.3, "oxygen_bond_angstrom": 2.258, "share_of_its_oxygens_on_Si": 0.56, "share_of_its_oxygens_on_Hf": 0.44}, "Rb": {"effective_coordination_number": 5.93, "oxygen_bond_angstrom": 2.993, "share_of_its_oxygens_on_Si": 0.77, "share_of_its_oxygens_on_Hf": 0.23}}, "Si_O_Si_bridges": 42, "oxygens_on_one_Si": 12, "O_O_bonds": 0}, "structure_from_the_learned_potentials": {"cell_angstrom": [10.5, 10.5, 29.0], "elements": "Si O Si O O O O O O Si O O Si O O O Si O O O Si O O O Si O O O O O Si O Si Si Si Si Si Si O O O O O Si Si O O O Si O O Si O Si Si O O Si O Si O O O O Si O O O O O Si O O Hf O O O O O O O O Hf Hf O Hf O O Hf O O O O O O O O O Hf Hf Hf Hf Hf Hf Hf O Hf O O O O O Hf Hf Hf Hf O O O Hf O O O Hf O O O Hf O O O O O Hf Hf O O O O Hf O Hf O O O O O Rb O Rb Dy Dy Dy O O O O O O Dy Dy Dy", "tags": "001010011000010001111111000001010000111000110110110101100110010001101110211221221112112121212112221212111221111211212211222211222212122112121221111111111111111111", "positions_angstrom": [[4.132, 8.754, 5.823], [2.688, 8.373, 5.121], [9.282, 2.095, 13.502], [7.721, 10.191, 6.184], [9.582, 1.104, 14.748], [3.812, 10.216, 6.431], [1.936, 1.716, 5.941], [3.985, 2.93, 10.102], [6.269, 9.451, 10.874], [5.612, 3.394, 6.535], [0.353, 2.418, 8.031], [10.269, 0.332, 6.537], [8.254, 7.881, 8.358], [9.61, 2.81, 10.204], [8.756, 3.938, 7.793], [3.432, 5.638, 8.241], [9.342, 2.672, 8.624], [1.681, 1.863, 10.495], [2.269, 6.381, 12.098], [6.53, 2.697, 10.605], [3.76, 9.241, 14.105], [5.418, 5.074, 10.275], [8.0, 1.658, 12.608], [1.247, 6.264, 9.703], [0.407, 1.832, 6.493], [3.043, 1.366, 8.21], [9.001, 9.326, 8.341], [4.945, 4.82, 6.111], [0.233, 7.231, 5.442], [8.5, 8.653, 12.149], [9.237, 6.753, 5.881], [3.492, 7.646, 9.878], [8.638, 3.799, 6.166], [2.546, 6.866, 8.866], [3.883, 5.871, 6.686], [1.753, 7.31, 5.968], [0.939, 5.908, 11.234], [6.556, 2.317, 12.192], [3.901, 0.315, 10.464], [9.83, 2.774, 5.665], [2.514, 5.866, 5.791], [5.71, 3.415, 8.139], [0.884, 4.298, 11.393], [2.397, 6.515, 13.737], [7.04, 8.724, 5.965], [3.86, 5.886, 14.025], [9.04, 3.53, 14.222], [8.46, 1.379, 8.146], [5.439, 3.593, 9.741], [0.104, 2.081, 12.534], [4.424, 7.41, 6.711], [9.484, 7.663, 13.016], [5.634, 8.903, 5.161], [7.246, 8.159, 11.235], [0.476, 2.759, 11.106], [9.16, 6.843, 7.504], [8.917, 5.226, 5.453], [3.137, 1.601, 9.802], [7.852, 7.505, 9.863], [3.354, 1.25, 6.642], [6.888, 8.104, 7.486], [10.361, 8.618, 13.943], [7.098, 3.296, 5.869], [4.581, 2.198, 6.13], [8.854, 0.055, 7.296], [1.139, 5.916, 14.456], [5.523, 1.032, 12.406], [1.863, 7.658, 7.588], [6.443, 7.104, 12.125], [4.879, 8.708, 15.139], [5.0, 10.261, 11.513], [8.114, 7.74, 5.218], [9.184, 1.528, 23.825], [6.782, 1.487, 18.663], [8.242, 3.032, 18.06], [6.376, 1.526, 23.875], [9.185, 5.031, 23.822], [0.771, 4.675, 16.69], [1.446, 3.277, 22.063], [3.941, 8.527, 23.826], [8.025, 8.51, 20.242], [0.063, 5.043, 19.993], [1.422, 8.601, 18.474], [10.48, 10.275, 23.452], [8.489, 4.994, 16.383], [4.321, 3.407, 19.656], [3.936, 1.533, 23.821], [5.364, 5.186, 19.41], [7.813, 1.528, 22.352], [5.414, 1.592, 20.1], [3.977, 6.776, 21.866], [0.799, 8.685, 16.589], [9.191, 8.529, 23.825], [5.744, 3.107, 18.057], [5.347, 8.563, 20.132], [3.933, 5.031, 23.826], [6.374, 5.026, 23.876], [3.97, 3.284, 21.866], [6.943, 4.929, 17.798], [5.23, 6.777, 23.452], [6.688, 8.606, 18.647], [2.564, 5.028, 22.35], [9.315, 3.407, 19.809], [9.333, 6.729, 19.702], [4.16, 6.831, 19.657], [6.696, 3.278, 22.062], [10.482, 6.777, 23.447], [2.9, 5.064, 20.193], [5.898, 5.346, 16.138], [2.874, 10.186, 18.142], [8.285, 1.521, 20.198], [9.222, 3.276, 21.868], [1.488, 4.977, 18.511], [1.84, 1.519, 18.209], [7.812, 5.028, 22.351], [4.149, 10.3, 19.748], [9.224, 10.276, 21.868], [1.126, 5.028, 23.873], [2.571, 8.084, 14.218], [9.343, 10.134, 19.791], [1.125, 1.526, 23.879], [6.382, 8.529, 23.877], [6.699, 10.276, 22.06], [5.225, 3.278, 23.45], [8.03, 4.968, 20.078], [5.598, 10.366, 18.227], [6.7, 6.779, 22.065], [5.232, 10.276, 23.45], [1.449, 10.278, 22.063], [3.975, 10.274, 21.869], [1.21, 1.6, 16.348], [9.225, 6.779, 21.866], [2.937, 3.356, 18.191], [2.568, 8.529, 22.352], [2.562, 1.528, 22.352], [2.85, 1.496, 20.153], [0.223, 6.738, 18.192], [1.452, 6.779, 22.058], [10.495, 8.448, 19.946], [10.476, 3.276, 23.452], [8.07, 10.226, 18.232], [7.817, 8.528, 22.353], [1.132, 8.526, 23.875], [2.802, 8.521, 20.153], [8.684, 6.736, 14.111], [2.987, 0.102, 14.403], [5.276, 7.392, 17.924], [3.461, 2.909, 14.4], [2.775, 6.713, 18.06], [7.332, 9.843, 14.485], [4.505, 6.545, 11.418], [9.898, 3.067, 16.341], [7.352, 5.017, 14.392], [0.378, 2.898, 18.68], [4.325, 9.182, 12.549], [10.196, 6.686, 11.896], [0.45, 0.113, 18.787], [7.862, 6.878, 18.245], [6.212, 3.518, 13.197], [10.253, 6.612, 15.932], [0.909, 10.214, 15.043], [4.272, 6.86, 16.097]]}, "structure_after_r2SCAN": {"cell_angstrom": [10.5, 10.5, 29.0], "elements": "Si O Si O O O O O O Si O O Si O O O Si O O O Si O O O Si O O O O O Si O Si Si Si Si Si Si O O O O O Si Si O O O Si O O Si O Si Si O O Si O Si O O O O Si O O O O O Si O O Hf O O O O O O O O Hf Hf O Hf O O Hf O O O O O O O O O Hf Hf Hf Hf Hf Hf Hf O Hf O O O O O Hf Hf Hf Hf O O O Hf O O O Hf O O O Hf O O O O O Hf Hf O O O O Hf O Hf O O O O O Rb O Rb Dy Dy Dy O O O O O O Dy Dy Dy", "tags": "001010011000010001111111000001010000111000110110110101100110010001101110211221221112112121212112221212111221111211212211222211222212122112121221111111111111111111", "positions_angstrom": [[4.132, 8.754, 5.823], [2.688, 8.373, 5.121], [9.333, 2.108, 13.351], [7.721, 10.191, 6.184], [9.595, 1.19, 14.662], [3.812, 10.216, 6.431], [1.936, 1.716, 5.941], [4.038, 2.888, 10.133], [6.207, 9.28, 10.806], [5.612, 3.394, 6.535], [0.353, 2.418, 8.031], [10.269, 0.332, 6.537], [8.254, 7.881, 8.358], [9.646, 2.852, 10.198], [8.756, 3.938, 7.793], [3.432, 5.638, 8.241], [9.342, 2.672, 8.624], [1.716, 1.873, 10.45], [2.234, 6.513, 12.046], [6.595, 2.698, 10.527], [3.869, 9.287, 14.073], [5.397, 5.066, 10.294], [8.078, 1.605, 12.472], [1.247, 6.236, 9.663], [0.407, 1.832, 6.493], [3.043, 1.366, 8.21], [9.001, 9.326, 8.341], [4.945, 4.82, 6.111], [0.233, 7.231, 5.442], [8.502, 8.701, 12.048], [9.237, 6.753, 5.881], [3.498, 7.639, 9.876], [8.638, 3.799, 6.166], [2.546, 6.866, 8.866], [3.883, 5.871, 6.686], [1.753, 7.31, 5.968], [0.94, 5.92, 11.198], [6.625, 2.264, 12.091], [3.904, 0.273, 10.434], [9.83, 2.774, 5.665], [2.514, 5.866, 5.791], [5.71, 3.415, 8.139], [0.943, 4.31, 11.417], [2.384, 6.596, 13.68], [7.04, 8.724, 5.965], [3.842, 5.887, 13.864], [9.123, 3.597, 13.955], [8.46, 1.379, 8.146], [5.457, 3.591, 9.73], [0.197, 2.024, 12.465], [4.424, 7.41, 6.711], [9.599, 7.791, 12.874], [5.634, 8.903, 5.161], [7.266, 8.075, 11.21], [0.535, 2.778, 11.062], [9.16, 6.843, 7.504], [8.917, 5.226, 5.453], [3.17, 1.585, 9.788], [7.86, 7.427, 9.843], [3.354, 1.25, 6.642], [6.888, 8.104, 7.486], [10.609, 8.817, 13.515], [7.098, 3.296, 5.869], [4.581, 2.198, 6.13], [8.854, 0.055, 7.296], [1.091, 6.073, 14.367], [5.624, 0.952, 12.302], [1.863, 7.658, 7.588], [6.556, 6.98, 12.158], [5.06, 8.795, 15.054], [5.017, 10.197, 11.443], [8.114, 7.74, 5.218], [9.419, 1.606, 23.488], [7.023, 1.57, 18.294], [8.519, 3.015, 17.742], [6.61, 1.603, 23.538], [9.42, 5.108, 23.486], [0.795, 4.775, 16.53], [1.68, 3.355, 21.727], [4.175, 8.604, 23.489], [8.215, 8.607, 19.895], [0.277, 5.124, 19.694], [1.612, 8.788, 18.204], [10.714, 10.353, 23.115], [8.55, 5.062, 16.096], [4.548, 3.422, 19.344], [4.17, 1.611, 23.484], [5.594, 5.173, 19.289], [8.047, 1.605, 22.016], [5.662, 1.632, 19.732], [4.211, 6.854, 21.53], [0.761, 8.867, 16.401], [9.426, 8.606, 23.489], [5.996, 3.234, 17.736], [5.56, 8.569, 19.647], [4.167, 5.108, 23.49], [6.609, 5.104, 23.54], [4.205, 3.362, 21.53], [7.015, 5.171, 17.42], [5.464, 6.855, 23.115], [7.0, 8.652, 18.254], [2.799, 5.106, 22.014], [9.506, 3.508, 19.469], [9.649, 6.832, 19.399], [4.438, 6.814, 19.351], [6.93, 3.355, 21.726], [10.717, 6.855, 23.111], [3.112, 5.117, 19.892], [6.014, 5.311, 15.697], [3.111, 10.29, 17.797], [8.474, 1.598, 19.878], [9.456, 3.354, 21.532], [1.725, 5.021, 18.239], [2.059, 1.639, 17.883], [8.047, 5.105, 22.015], [4.393, 10.347, 19.382], [9.459, 10.353, 21.531], [1.36, 5.106, 23.537], [2.722, 8.098, 14.307], [9.547, 10.254, 19.457], [1.36, 1.604, 23.542], [6.616, 8.606, 23.541], [6.933, 10.354, 21.723], [5.46, 3.355, 23.113], [8.267, 5.12, 19.72], [5.86, 10.398, 17.866], [6.935, 6.856, 21.729], [5.467, 10.353, 23.114], [1.683, 10.355, 21.727], [4.21, 10.352, 21.532], [1.342, 1.742, 16.074], [9.46, 6.856, 21.529], [3.199, 3.436, 17.828], [2.802, 8.606, 22.015], [2.796, 1.606, 22.016], [3.118, 1.584, 19.815], [0.691, 6.867, 18.033], [1.686, 6.857, 21.721], [10.702, 8.592, 19.678], [10.71, 3.354, 23.115], [8.331, 10.308, 17.861], [8.052, 8.605, 22.016], [1.367, 8.604, 23.538], [3.035, 8.6, 19.821], [8.824, 6.989, 14.076], [3.11, 0.157, 14.323], [5.871, 7.054, 17.61], [3.81, 2.958, 14.5], [3.202, 6.691, 17.703], [7.451, 9.908, 14.359], [4.521, 6.573, 11.42], [9.997, 3.143, 16.052], [7.494, 5.136, 14.023], [0.674, 2.982, 18.511], [4.346, 9.132, 12.499], [10.146, 6.67, 11.796], [0.711, 0.24, 18.563], [8.431, 7.113, 17.76], [6.307, 3.458, 13.11], [10.233, 6.713, 15.912], [0.979, 10.33, 14.802], [4.487, 6.86, 15.822]]}, "notes_on_the_results": {"known_limit": "Where our DFT code holds a lanthanide's 4f shell in the core, it uses pslibrary's PAW files with an added f projector. That projector was set by agreement with VASP, so a repeat in VASP isn't wholly independent. "}, "run_times": ["melt and quench of 2 cells with the learned potential PET-MAD, 64 runs (162 atoms): 2,013 to 7,165 s each on 4 vCPUs (AMD EPYC, Intel Xeon).", "r²SCAN relaxation in our DFT code, 127 runs (162 atoms): 134 to 1,082 s each on 16 vCPUs (AMD EPYC, Intel Xeon).", "HSE06 single point in our DFT code, 4 runs (162 atoms): 441 to 840 s each on 16 vCPUs (AMD EPYC, Intel Xeon)."]}